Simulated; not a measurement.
{"formula": "SrCaLa2Ir", "space_group": "P4/mmm", "property": "relaxed structure and formation energy", "method": {"name": "r²SCAN", "program": "our DFT code", "known_error": "On alloys and other crystals with few anions or none in our tests, it missed measured formation enthalpies by 0.05 eV per atom and volumes by 1.5% on average. Its competing phases and elements may have used any of our builds. Put on one zero, their energies agreed within 0.13 meV per atom in nine of ten, but about one magnetic run in fifty ended in another state."}, "notes": ["A learned potential took the relaxation's first steps, and DFT finished it. No distortion of lower symmetry was looked for, except any that an order of spins or orbitals brings, so the crystal may be unstable against one.", "The values with spin–orbit coupling rest on a further run, with no atom moved. All the others leave it out. In our tests on six compounds, our DFT code and VASP differed by 0.01 eV per atom on average in the coupling's effect on the formation energy.", "The hull is built from a list of measured and predicted phases of these elements, in the same method. Most of those were relaxed by a learned potential and then loosely by DFT, which in a few left the potential's cell as it was.", "In our tests the cohesive energies of 22 transition metals missed by 0.4 eV per atom on average, and a compound carries its elements' errors in proportion.", "The states at the Fermi level are averaged over about 0.1 eV.", "Our list of phases has no other structure of this formula, so none was compared."], "values": {"formation_energy_eV_per_atom": -0.374, "energy_above_hull_meV_per_atom": 40, "cohesive_energy_eV_per_atom": 4.15, "band_gap_eV": 0.0, "states_at_fermi_level_per_eV_per_atom": 0.63, "unenhanced_sommerfeld_coefficient_mJ_per_K2_per_mol_of_atoms": 1.47, "density_g_per_cm3": 5.22, "volume_Å3_per_atom": 38.0, "magnetic_order": "none", "formation_energy_with_spin_orbit_eV_per_atom": -0.357, "band_gap_with_spin_orbit_eV": 0.0, "states_at_fermi_level_with_spin_orbit_per_eV_per_atom": 0.62, "dimensions_of_bonding": 3, "is_polar": false, "nearest_neighbours_Å": {"La–Ir": 2.82, "Ca–Ir": 2.98, "Sr–Ca": 3.99}, "neighbours": {"Sr": "4 Ca at 3.99 Å and 8 La at 4.10 Å [cuboctahedron]", "Ca": "2 Ir at 2.98 Å (180° apart) and 4 Sr at 3.99 Å", "La": "2 Ir at 2.82 Å (180° apart), 4 La at 3.99 Å, 4 Sr at 4.10 Å and 4 Ca at 4.10 Å", "Ir": "4 La at 2.82 Å and 2 Ca at 2.98 Å"}, "lowest_mixture_of_other_formulas": [{"formula": "La2Ir", "space_group": "Pnma", "share_of_atoms": 0.6, "formation_energy_eV_per_atom": -0.685, "structure_is_from": "Alexandria"}, {"formula": "Sr2Ca", "space_group": "P-3m1", "share_of_atoms": 0.3, "formation_energy_eV_per_atom": -0.01, "structure_is_from": "our own calculations"}, {"formula": "Ca", "share_of_atoms": 0.1}], "energy_above_that_mixture_meV_per_atom": 40}, "structure": {"cell": {"a": 5.649, "c": 5.954}, "sites": [["Sr", "1a", 0, 0, 0], ["Ca", "1c", 0.5, 0.5, 0], ["La", "2e", 0, 0.5, 0.5], ["Ir", "1d", 0.5, 0.5, 0.5]], "relaxed_in": "r²SCAN", "before_relaxation": {"source": "a calculated one from the Alexandria database", "space_group": "P4/mmm", "cell": {"a": 5.668, "c": 5.925}, "sites": [["Sr", "1a", 0, 0, 0], ["Ca", "1c", 0.5, 0.5, 0], ["La", "2e", 0, 0.5, 0.5], ["Ir", "1d", 0.5, 0.5, 0.5]]}}, "notes_on_the_results": {"notes": ["The formation energy is relative to fcc Sr (ferromagnetic in r²SCAN, unlike the real metal; the moments lower that metal by about 8 meV per Sr atom), fcc Ca, double hcp La and fcc Ir.", "No lower state came from starting with parallel spins."]}, "run_times": {"relaxation_and_ground_state": ["The learned potential PET-MAD, first guess at the structure, which DFT may not use (5 atoms): 11 s on 4 vCPUs (Intel Xeon).", "Our DFT code, r²SCAN single point, 4 runs (5 atoms): from 6 s (192 k-points, light settings) to 10 s (192 k-points, spin-polarised, light settings) on 4 vCPUs (AMD EPYC), summing to 35 s.", "Our DFT code, r²SCAN relaxation (5 atoms, 200 k-points, 5 steps): 14 s on 4 vCPUs (AMD EPYC).", "Our DFT code, r²SCAN relaxation (5 atoms, 490 k-points, 4 steps): 6 s on 16 vCPUs (AMD EPYC).", "Our DFT code, r²SCAN single point with band energies (5 atoms, 250 k-points, bands at 138 k-points): 14 s on 4 vCPUs (AMD EPYC).", "Our DFT code, r²SCAN single point with density of states (5 atoms, 5×5×5 k-mesh, 10×10×10 k-mesh for the density of states): 11 s on 4 vCPUs (AMD EPYC).", "Our DFT code, r²SCAN+SOC single point with density of states (5 atoms, 5×5×5 k-mesh, 10×10×10 k-mesh for the density of states): 10 s on 16 vCPUs (AMD EPYC).", "Together these used 9.9 vCPU-minutes."]}}